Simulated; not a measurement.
{"formula": "CoPt", "space_group": "P4/mmm", "property": "optical response and colour of a metal", "method": {"name": "r²SCAN", "program": "dft", "known_error": "In our tests on 21 metals, its reflectance near 633 nm missed the measured one by 4 percentage points in the median, but by 19 to 28 in copper, TiN and AuAl₂, and in an earlier test by 38 in VN."}, "notes": ["The spectrum is that of independent particles, without local fields or spin–orbit coupling. The free electrons' damping isn't calculated, but taken as 0.1 eV. The transitions between bands are smeared by 0.1 eV, and their lifetimes, which would smooth peaks and dips, are left out.", "A reflectance is a flat surface's at normal incidence, and the colour is that of its mirror reflection in daylight. They and ε are means over polarisations. The film is free-standing and has that mean ε, and the sunlight is AM1.5G. The sphere is far smaller than the wavelength, and a value for a range is a mean over photon energy.", "These are the figures of the magnetic order that is given, and can change much with that order. The plasma energy and colour can be far off if the moments are false.", "The lowest plasmon is taken as the first energy at which ε₁ rises through zero with an ε₂ under 2, or under 5 if that zero is sharp.", "The remaining notes are on the crystal's structure and ground state.", "r²SCAN puts the magnetic metals Cr, Fe and Co too low in energy beside many of their compounds, so one that has been made can seem unstable, most of all where that element is among its competing phases.", "r²SCAN can give a metal moments that are too large, or that the real one lacks, and can choose the wrong order."], "structure": {"cell": {"a": 2.675, "c": 3.732}, "sites": [["Co", "1a", 0, 0, 0], ["Pt", "1d", 0.5, 0.5, 0.5]], "relaxed_in": "r²SCAN", "starting_structure": "a measured one from the Crystallography Open Database"}, "values": {"unscreened_plasma_energy_of_free_electrons_eV": 6.97, "least_unscreened_plasma_energy_over_polarisations_eV": 6.36, "polarisation_of_plasmon_and_onset": "across c", "lowest_plasmon_eV": null, "interband_onset_eV": null, "reflectance_percent": {"450 nm": 64, "550 nm": 65, "633 nm": 64, "650 nm": 64}, "permittivity_at_633_nm": {"ε1": -6.8, "ε2": 29}, "interband_ε2": {"0.5 eV": 33, "0.75 eV": 35, "1 eV": 34, "1.25 eV": 31, "1.5 eV": 31, "2 eV": 28, "3 eV": 14, "5 eV": 6.3}, "plasmonic_quality_−ε1/ε2_at_633_nm": 0.24, "colour_CIELAB": {"L*": 84, "a*": -1, "b*": 0, "C*": 1}, "sunlight_absorbed_by_an_opaque_piece_percent": 32, "daylight_through_a_10_nm_film_percent": 16, "width_of_hyperbolic_range_eV": 0.0, "absorption_of_a_small_sphere_in_water_um2_per_um3": {"400 to 700 nm": 12, "700 to 1350 nm": 4.0}, "mean_interband_ε2_from_800_to_2500_nm": 33}, "ground_state": {"method": "r²SCAN", "program": "dft", "energy_above_hull_meV_per_atom": 3, "magnetic_order": "ferromagnetic"}, "notes_on_the_results": {"notes": ["The free electrons' plasma energy is 6.97 eV (7.3 across c and 6.4 along c). The plasmon is given for light polarised across c, where the crystal conducts best. That polarisation's ε₁ first rises through zero at 8.47 eV, but with an ε₂ of 3.5 that is too damped to count as a plasmon. With such a loss a zero counts only if its width is under a fifth of its energy, and this one's is more than that energy. That polarisation has no plasmon up to 24 eV.", "For light polarised across c, the ε₂ of the transitions between bands is already over 1 at 0.3 eV, the lowest energy that is looked at, so no onset is given.", "At 633 nm, depending on the polarisation, it reflects 65% across c and 61% along c, a contrast of 4 points.", "The absorption of a small sphere of it in water has no strong, clear peak between 0.5 and 5 eV, but rises to 84 μm² per μm³ by 5 eV. The sphere's plasmon needs ε₁ near −3.5 and a small ε₂.", "From 6.95 eV to 8 eV, the highest that is looked at, ε₁ is negative for one polarisation and positive for another. But to count as hyperbolic it has to be larger in size than ε₂ in both, and no such range is 0.05 eV wide. Within that stretch it comes nearest at 7.91 eV, where ε is −0.29 + 4.1i across c and 0.39 + 5.1i along c."]}, "run_times": {"this_property": ["r²SCAN single point with independent-particle optics (2 atoms, 7,776 k-points, 20 empty bands, spin-polarised): 9.3 min on 4 vCPUs (AMD EPYC)."]}}